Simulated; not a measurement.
{"fragment": "CH3NC(CH3)(O)NCH3", "formula": "C4H9N2O", "face": "Co(0001)", "about": "Part of a network of reactions for the thermal atomic layer deposition of Co on itself. The slab was cut from the crystal at rev-vdW-DF2's lattice (a = 2.478, c = 4.003 Å), and is 6.0 Å thick, with its lowest 50% of atoms held. It's a magnet in rev-vdW-DF2, with up to 1.7 μB on an atom, and the learned potentials that proposed its structures take no spin. In rev-vdW-DF2's tests of this slab with Cl, CO and an adatom, a finer k-mesh than the energies' moved an energy of adsorption by up to 0.02 eV (1.2%), a wider cell (where the site was the same) by 0.01 eV (0.7%), and more held layers by 0.02 eV (0.9%), where the percentages are of those energies' mean size. r²SCAN+rVV10 makes the clean slab a stronger magnet than rev-vdW-DF2 does (1.80 μB an atom against 1.67), and can stand apart on it: counted from CH₄ and H₂, it puts a C atom 0.67 eV higher, against at most 0.13 on the pure metals without spin.", "method": "Plane-wave PAW DFT. rev-vdW-DF2 made the structures and vibrations, from starts that learned potentials proposed, and r²SCAN+rVV10, optB88-vdW and RPBE are single points on those structures. optB88-vdW is close kin to rev-vdW-DF2, so their agreement shows little, and RPBE has no dispersion, so it binds large fragments too weakly. A star marks what is adsorbed. Each fragment is alone in its cell on a clean face, where a film that grows is crowded and rough. Energies are electronic, with no zero-point energy unless they say so. The slab is Co64, with its lowest 32 atoms held, in a cell of 0.85 nm² by 22.5 Å, with a dipole correction. Its k-mesh is 2×2 shifted for structures and 3×3 shifted for energies, which are extrapolated from a Gaussian smearing of 0.2 eV. Each energy had a search for lower electronic states. rev-vdW-DF2's also tested for a magnet, and the other methods have spin only where it found one. Free molecules and solids were relaxed in rev-vdW-DF2 too, in cells and meshes of their own, and each method has one cutoff for them and the slab. Atoms count as bonded within 1.22 times the sum of their covalent radii plus 0.1 Å, and hollows of different stacking aren't told apart. Wavenumbers are with the slab held still, so by the reduced mass the stretch of a bond to one of its atoms is too low, by up to about half where that atom is much the lighter.", "search": "The learned potential PET-MAD relaxed 112 starts, which were made by docking it at random sites. It then tried 96 changes to the lowest. Another learned potential relaxed 144 more starts. DFT relaxed 5 of the proposed structures.", "known_errors": ["Against 9 binding energies of H, O and small molecules on Ru, Rh and Ir, derived from measurements, the mean absolute error was 0.33 eV (29% of the mean size) in rev-vdW-DF2, 0.49 (43%) in r²SCAN+rVV10, 0.33 (29%) in optB88-vdW and 0.29 (25%) in RPBE. In rev-vdW-DF2, all of them were too strong. RPBE's error is mostly that of NH₃ and two alkanes, which it binds too weakly or not at all. In rev-vdW-DF2, 7 differences between them of over 0.2 eV (0.61 on average) were 25% off, and 100% had the right sign. So rev-vdW-DF2 missed our pass mark (0.2 eV and 25%, with differences under 50% off and 85% right in sign). Trends between faces are barely tested. No measured case had a halogen, a precursor or a large ligand, or was on Mo or a compound.", "A random 75 early fragments were searched again, about three times as hard and from another seed. In rev-vdW-DF2 that found a state over 0.1 eV lower (3% of a mean formation energy) in 6 of them, by at most 0.8 eV. The larger ones among them had had about 50 to 65 starts on PET-MAD, where later ones have 112."], "first_starts_that_became_something_else_on_PET-MAD": {"Me-amd* + O*": 26, "CH3NC(CH3)O* + CH3N*": 20, "CH3NC(CH3)(O)NCH2* + H*": 7, "cyclo[C(CH3)(O)N(CH3)N(CH3)]*": 6, "others": 16}, "formation_energy_eV": {"reaction": "4 CH4(g) + 2 NH3(g) + H2O(g) → CH3NC(CH3)(O)NCH3* + 7.5 H2(g)", "rev-vdW-DF2": 4.09, "r²SCAN+rVV10": 4.59, "optB88-vdW": 3.96, "RPBE": 7.0, "range": "3.04 eV, 62% of their mean size (0.63 eV without RPBE)", "signs": "agree"}, "in_rev-vdW-DF2": {"bonded": "N to 2 Co (×2); O to 1 Co", "bonds_to_the_slab_Å": {"N5–Co(s)": [1.96, 1.99], "O11–Co(s)": [1.87], "N12–Co(s)": [1.97, 1.98]}, "own_bonds_Å": {"C1–N5": 1.47, "N5–C6": 1.53, "C6–C7": 1.52, "C6–O11": 1.36, "C6–N12": 1.53, "N12–C13": 1.47}, "bader_charge_e": -1.15, "bader_charges_e": {"C1": 0.3, "N5": -0.94, "C6": 1.07, "C7": 0.02, "O11": -1.06, "N12": -0.94, "C13": 0.3}, "work_function_eV": {"clean": 5.21, "with_it": 4.05}, "d_band_centre_of_the_bonded_atoms_when_clean_eV": -1.39, "moment_of_the_cell_μB": {"clean": 106.89, "with_it": 105.71}, "largest_move_of_a_slab_atom_Å": 0.28, "wavenumbers_cm-1": "98 114 132 185 187 241 248 262 286 312 336 356 369 422 482 554 558 600 682 686 910 1005 1034 1053 1056 1066 1068 1096 1107 1207 1344 1370 1389 1390 1392 1417 1431 1442 1446 2831 2833 2921 2925 2962 2964 2967 3036 3050", "poses_and_their_eV_above_it_on_the_structures_mesh": [["N to 2 Co (×2); O to 1 Co", 0.0], ["N to 2 Co (×2); O to 3 Co", 0.19], ["N to 1 Co; O to 2 Co; N to 2 Co", 0.2], ["N to 2 Co (×2); O to 3 Co", 0.21]], "structure_Å": "C1 0.00 0.00 2.65; H2 0.27 0.96 3.13; H3 -0.19 -0.76 3.43; H4 -0.96 0.15 2.11; N5 1.03 -0.48 1.72; C6 2.43 -0.61 2.33; C7 2.47 -0.68 3.85; H8 3.53 -0.73 4.15; H9 1.99 0.16 4.36; H10 1.98 -1.61 4.16; O11 3.05 -1.71 1.84; N12 3.03 0.66 1.71; C13 3.13 1.80 2.64; H14 3.49 2.70 2.11; H15 3.87 1.58 3.43; H16 2.16 2.05 3.11; Co(s) 0.50 -1.53 0.11; Co(s) 1.69 0.67 0.27; Co(s) 3.04 -1.65 -0.03; Co(s) 4.20 0.59 0.11"}, "run_times": ["a search for a fragment's poses with the learned potential PET-MAD (80 atoms): 1,577 s on 16 vCPUs (AMD EPYC).", "relaxations with a learned potential, and not DFT (80 atoms): 33 s on one shared H100.", "rev-vdW-DF2 relaxation of a slab, 6 runs (64 to 80 atoms): 82 to 477 s each on 16 vCPUs (AMD EPYC, Intel Xeon).", "rev-vdW-DF2 single point on a slab, with a search for lower electronic states, 3 runs (64 to 80 atoms): 138 to 867 s each on 16 vCPUs (Intel Xeon).", "r²SCAN+rVV10 single point on a slab, with a search for lower electronic states, 2 runs (64 to 80 atoms): 241 to 643 s each on 16 vCPUs (AMD EPYC).", "optB88-vdW single point on a slab, with a search for lower electronic states, 2 runs (64 to 80 atoms): 277 to 642 s each on 16 vCPUs (Intel Xeon).", "RPBE single point on a slab, with a search for lower electronic states, 2 runs (64 to 80 atoms): 124 to 264 s each on 16 vCPUs (AMD EPYC).", "rev-vdW-DF2 force constants of an adsorbate by finite differences in the DFT code, 3 runs (80 atoms): 557 to 1,456 s each on 16 vCPUs (AMD EPYC, Intel Xeon)."]}